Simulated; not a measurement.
{"formula": "Zr3NbZn4", "space_group": "P4/mmm", "property": "electric field gradients and quadrupole couplings", "method": {"name": "r²SCAN", "program": "dft", "known_error": "In our tests on 74 crystals, none a known magnet or with a U, 83 quadrupole couplings lay typically 10% from the measured ones, but small ones can be far off, and in four salts with nearly degenerate d orbitals Fe's Mössbauer splittings were mostly 1.6 to 3 times too large."}, "notes": ["The gradients are for atoms at rest. Vzz is the tensor's principal value of largest size. A coupling is the size of eQVzz/h, for the isotope's tabulated quadrupole moment Q (Stone, IAEA, INDC(NDS)-0833, 2021). A site's number counts its element's sites in the structure's order.", "The gradients are those of the magnetic state, whose order, uneven filling of the orbitals or slight distortion can give a site a gradient or an asymmetry that the structure's symmetry forbids. Where it makes a site's atoms differ, the largest is given. An NQR line leaves out the hyperfine field of that order, which would split it."], "caution": "Some of these results are doubtful; see the notes after them.", "structure": {"cell": {"a": 3.37, "c": 12.511}, "sites": [["Zr", "1a", 0, 0, 0], ["Zr", "2g", 0, 0, 0.2601], ["Nb", "1b", 0, 0, 0.5], ["Zn", "2h", 0.5, 0.5, 0.1305], ["Zn", "2h", 0.5, 0.5, 0.3875]], "relaxed_in": "r²SCAN", "starting_structure": "a calculated one from the Alexandria database"}, "values": {"sites": {"Zr1": {"Vzz_1e21_V_per_m2": 0.59, "asymmetry": 0.0, "isotope": "91Zr", "quadrupole_coupling_size_MHz": 2.49, "highest_NQR_line_MHz": 0.748}, "Zr2": {"Vzz_1e21_V_per_m2": -1.08, "asymmetry": 0.0, "isotope": "91Zr", "quadrupole_coupling_size_MHz": 4.59, "highest_NQR_line_MHz": 1.38}, "Nb": {"Vzz_1e21_V_per_m2": 0.51, "asymmetry": 0.0, "Vzz_axis": "along c (towards a neighbouring Zr)", "isotope": "93Nb", "quadrupole_coupling_size_MHz": 3.98, "highest_NQR_line_MHz": 0.663}, "Zn1": {"Vzz_1e21_V_per_m2": null}, "Zn2": {"Vzz_1e21_V_per_m2": 0.16, "asymmetry": 0.0, "isotope": "67Zn", "quadrupole_coupling_size_MHz": 0.463, "highest_NQR_line_MHz": 0.139}}}, "ground_state": {"method": "r²SCAN", "program": "dft", "energy_above_hull_meV_per_atom": 87, "magnetic_order": "antiferromagnetic"}, "notes_on_the_results": {"notes": ["In 10²¹ V/m², Vzz comes out as −0.05 (asymmetry 0.00) at Zn1. That isn't given as a value, since it changes much with the k-points.", "At Nb, a coarser mesh of k-points changes the gradient by 8%.", "By Löwdin's projections, Nb's d orbitals hold 4.81 electrons, and dxy + dx²−y² − (dxz + dyz)/2 − dz² is −0.21, with z along the axis of Vzz. These counts move charge from anions to cations, so they compare only between sites with like neighbours, and to about 0.03 electron. A positive imbalance makes Vzz more positive, but uneven p orbitals, which aren't counted, often outweigh it.", "At Zr1, Zr2 and Zn2, a coarser mesh of k-points may change the gradient by up to a quarter, or by 0.04 × 10²¹ V/m² where it is small.", "The remaining notes are on the crystal's structure and ground state.", "Only some starts reach its moments, and DFT often gives such a metal moments that the real one lacks, so this one's may not be real."]}, "run_times": {"this_property": ["r²SCAN single point with electric field gradients, 2 runs (32 atoms, spin-polarised): 81 s (121 k-points) and 93 s (169 k-points) on 16 vCPUs (AMD EPYC).", "r²SCAN single point (32 atoms, 256 k-points, spin-polarised): 2.0 min on 16 vCPUs (AMD EPYC).", "Together these used 79 vCPU-minutes."]}}